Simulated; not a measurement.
{"formula": "Cs2ZnH4", "space_group": "Pnma", "property": "elastic stiffness", "method": {"name": "r²SCAN, from the stresses under strains of about 1% with the atoms relaxed, at 0 K", "program": "dft", "known_error": "In our tests of r²SCAN on semiconductors and insulators without moments, the bulk modulus was typically 6% from the measured one (167 crystals), and the shear modulus 4%, mostly too high (57)."}, "notes": ["The constants are the independent ones, in Voigt's notation, with x along a and y in the plane of a and b.", "The first three moduli are a polycrystal's, as Hill's means of Reuss's and Voigt's bounds, and they give the sound speeds and the Debye temperature. The hydrostatic bulk modulus is a single crystal's, in the limit of zero pressure. The minimum conductivity is Cahill's estimate of what vibrations alone would carry in the same solid fully disordered, at high temperature, and isn't the crystal's.", "An elastically stable crystal can still have unstable vibrations.", "The remaining notes are on the crystal's structure and ground state.", "The gap in r²SCAN is typically 20 to 30% too narrow, by our tests."], "structure": {"cell": {"a": 8.596, "b": 6.292, "c": 11.057}, "sites": [["Cs", "4c", 0.0169, 0.25, 0.1841], ["Cs", "4c", 0.3408, 0.25, 0.9042], ["Zn", "4c", 0.2539, 0.25, 0.5846], ["H", "4c", 0.194, 0.25, 0.4423], ["H", "4c", 0.4452, 0.25, 0.5952], ["H", "8d", 0.184, 0.0356, 0.6512]], "relaxed_in": "r²SCAN", "starting_structure": "a calculated one from the Materials Project"}, "values": {"bulk_modulus_GPa": 14.8, "shear_modulus_GPa": 9.2, "young_modulus_GPa": 22.9, "poisson_ratio": 0.24, "elastically_stable": true, "elastic_constants_GPa": {"C11": 21.6, "C12": 8.8, "C13": 9.9, "C22": 29.7, "C23": 9.1, "C33": 26.7, "C44": 10.2, "C55": 10.2, "C66": 9.6}, "density_g_per_cm3": 3.72, "hydrostatic_bulk_modulus_GPa": 14.7, "bulk_modulus_bounds_GPa": [14.7, 14.8], "shear_modulus_bounds_GPa": [9.1, 9.3], "universal_anisotropy_index": 0.13, "bulk_over_shear_modulus": 1.6, "young_moduli_along_x_y_z_GPa": [16.8, 25.0, 21.2], "linear_compressibilities_along_x_y_z_per_TPa": [29.4, 18.8, 20.1], "longitudinal_sound_speed_km_per_s": 2.7, "transverse_sound_speed_km_per_s": 1.58, "mean_sound_speed_km_per_s": 1.75, "debye_temperature_K": 187, "minimum_lattice_thermal_conductivity_W_per_m_K": 0.42}, "ground_state": {"method": "r²SCAN", "program": "dft", "energy_above_hull_meV_per_atom": 0, "magnetic_order": "none"}, "run_times": {"this_property": ["r²SCAN relaxation in a fixed cell for the elastic constants, 7 runs (28 atoms, 36 k-points, 3 steps): 11 to 17 s each on 16 vCPUs (AMD EPYC), summing to 1.7 min."]}}